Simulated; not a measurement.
{"step": "a step that breaks Zn46–O136 and O231–H272 and forms Zn46–O77, Zn46–O128 and O65–H272, which the search gave in place of In–O + HF → In–F + H–O", "site": "one of the stack's own In–O bonds", "place": "3.3 Å into the amorphous In₃GaZn₂O₈ from interface 2, amorphous In₃GaZn₂O₈ over amorphous Al₂O₃", "stack": "amorphous Al₂O₃ on amorphous In₃GaZn₂O₈", "model": "The clean cell has 270 atoms and is 11.0 × 11.0 Å in the plane. It repeats 15 Å of amorphous In₃GaZn₂O₈ and 12 Å of amorphous Al₂O₃, with no vacuum. The periodic stack has 15 Å of amorphous In₃GaZn₂O₈ and 12 Å of amorphous Al₂O₃, with two abrupt interfaces and no hydrogen. Both glasses were melted and quenched together, with walls to keep their cations from mixing, on the learned potential NEP89, and then annealed on the learned potential PET-MAD, while a restraint kept the layers from polarising along the normal. This one was chosen from 8 that r²SCAN relaxed, by their energies, gaps, built-in fields and odd coordinations. It was quenched as InGaZnO₄, and In then replaced half of the Ga, evenly in depth and on the sites with more neighbours. r²SCAN aged it by keeping whichever of 882 local disturbances lowered it, and relaxed its atoms and its period at a fixed area. The glass rearranged on that replacement, with atoms moving by up to 2.1 Å, so a site may have other neighbours than in the InGaZnO₄ stack. It is one model of many possible local structures.", "method": "Plane-wave PAW DFT in our DFT code, with waves that fade out about a cutoff of 510 eV and end at 561, the one k-point (¼, ¼, ¼) and 0.01 eV of Gaussian smearing. A model of springs sketched routes for this step, with its possible partners and the sides from which they meet. PET-MAD and another learned potential followed those, and proposed 2 routes. The meta-GGA r²SCAN took a single point at each one's top, and relaxed the ends of each, with all atoms free in a fixed lattice. It ran a climbing-image nudged elastic band of five inner images on 1 of them. That path dipped under an end, so it was run again from the dip. The screened hybrid HSE06 then relaxed that route's ends and band again. The values in the double range-separated hybrid HISS are single points on HSE06's structures. The values in r²SCAN+rVV10 and the GGA RPBE are single points on r²SCAN's structures. The periodic images of each stage's fitted dipole are removed by this study's own model of layered dielectrics. Every functional's start, top and end were solved with a search for lower electronic states. This is one step at one site of one model, and another mechanism can be lower. The energies have no vibrations, tunnelling or temperature.", "known_errors": "Against 10 measured activation energies of H₂'s reaction with dangling bonds and of the H's loss, with zero-point terms, HSE06 was 0.35 eV off on average (16% of their size). That missed our marks, but beat predicting no change between like cases. The others' mean misses were: HISS 0.36 eV (17%), r²SCAN 0.39 eV (18%). At the Si and Ge of a channel, its barriers counted from H₂ in the gas were on average 0.33 eV too low (21%), and its energies to free an H atom 0.48 eV too high (18%). Some of the measured barriers count from H₂ dissolved in the oxide, which could move that first error by 0.1 eV (6%) either way. Those are all in Si, SiGe, SiC or SiO₂, and no other material's, passivant's or step's energy was checked. In 162 cases drawn at random, a wider search from another seed found a top over 0.1 eV lower in r²SCAN for 11, by up to 1.05 eV (65% of its barrier). In 124 cases, VASP's r²SCAN barrier on the same structures differed by 0.01 eV on average (0.9%).", "notes": ["The path was begun for the named step, so a more direct one between these ends can be much lower.", "In HSE06 and r²SCAN the step between the relaxed ends differs from its name, as O231–H272 also breaks and F271–H272 is parted at both ends.", "In HSE06 and r²SCAN no part of the molecule ends on the bond's own In22.", "The two paths differ in whether Al165–O222 changes, so some of the functionals' spread may come from that."], "conventions": "The reaction energy is the end's less the start's. Each is this route's own local minimum, with the reactants or the products side by side, and their lowest form can lie well under it. Atoms keep their numbers in the clean stack, but for added ones and the site's own H, which follow those, and z runs across the layers. Each near atom is given in one periodic image, so a bond may cross the cell's edge. An IAO charge is an atom's charge in our DFT code's intrinsic atomic orbitals.", "bonds_in_HSE06": {"broken": ["Zn46–O136", "O231–H272"], "formed": ["Zn46–O77", "Zn46–O128", "O65–H272"]}, "barrier_eV": {"HSE06": 1.07, "HISS": 1.11, "r²SCAN": 1.08, "r²SCAN+rVV10": 1.07, "RPBE": 1.08}, "reverse_barrier_eV": {"HSE06": 1.36, "HISS": 1.48, "r²SCAN": 1.42, "r²SCAN+rVV10": 1.41, "RPBE": 1.24}, "reaction_energy_eV": {"HSE06": -0.29, "HISS": -0.37, "r²SCAN": -0.34, "r²SCAN+rVV10": -0.34, "RPBE": -0.17}, "eV over the neutral site alone and HF in the gas": {"start": {"HSE06": -0.65, "HISS": -0.74, "r²SCAN": -0.84, "r²SCAN+rVV10": -1.04, "RPBE": -0.05}, "top": {"HSE06": 0.43, "HISS": 0.37, "r²SCAN": 0.25, "r²SCAN+rVV10": 0.03, "RPBE": 1.02}, "end": {"HSE06": -0.94, "HISS": -1.12, "r²SCAN": -1.17, "r²SCAN+rVV10": -1.38, "RPBE": -0.22}}, "agreement_of_the_functionals": {"spread_of_the_barrier": "0.04 eV, or 4% of HSE06's barrier", "all_give_the_reaction_energy_one_sign": true}, "paths": {"HSE06": {"distance_along_it_angstrom": [0.0, 0.9, 1.7, 2.34, 2.95, 3.49, 4.1], "uncorrected_energy_eV": [0.0, 0.1, 1.05, 0.59, 0.0, -0.14, -0.28], "lengths_angstrom": {"In22–F271": [3.67, 3.64, 3.54, 3.46, 3.61, 3.62, 3.66], "Zn46–O77": [2.79, 2.76, 2.75, 2.75, 2.74, 2.34, 2.19], "Zn46–O128": [3.13, 3.13, 3.07, 3.02, 2.89, 2.41, 2.1], "Zn46–O136": [2.16, 2.18, 2.19, 2.21, 2.27, 2.73, 3.06], "O65–H272": [2.54, 2.4, 1.87, 1.27, 0.99, 0.99, 0.98], "O231–H272": [1.0, 1.01, 1.81, 2.36, 2.55, 2.66, 2.79], "F271–H272": [1.52, 1.42, 0.97, 1.13, 1.53, 1.55, 1.56]}}, "r²SCAN": {"distance_along_it_angstrom": [0.0, 0.9, 1.57, 2.49, 3.26, 4.01, 4.69], "uncorrected_energy_eV": [0.0, 0.04, 0.07, 1.05, 0.36, -0.17, -0.33], "lengths_angstrom": {"In22–F271": [3.79, 3.66, 3.69, 3.57, 3.51, 3.62, 3.69], "Zn46–O77": [2.75, 2.7, 2.69, 2.64, 2.63, 2.29, 2.17], "Zn46–O128": [3.09, 3.13, 3.09, 2.95, 2.87, 2.39, 2.11], "Zn46–O136": [2.16, 2.18, 2.21, 2.28, 2.32, 2.77, 3.07], "O65–H272": [2.59, 2.53, 2.47, 1.88, 1.12, 0.99, 0.99], "Al165–O222": [2.68, 2.42, 2.21, 2.2, 2.19, 2.18, 2.18], "O231–H272": [0.99, 1.0, 1.0, 1.82, 2.43, 2.69, 2.85], "F271–H272": [1.59, 1.47, 1.49, 0.97, 1.27, 1.55, 1.58]}}}, "hydrogen's_vibrations_in_r²SCAN": {"moving_atoms_with_all_others_held": ["H272"], "harmonic_modes_per_cm": {"start": [1014, 1106, 3098], "top": ["726i", 945, 2981], "end": [852, 1066, 3187]}, "zero_point_energy_to_add_eV": {"barrier": {"H": -0.08, "D": -0.057}, "reverse_barrier": {"H": -0.073, "D": -0.052}, "reaction_energy": {"H": -0.007, "D": -0.005}}}, "rates": {"about": "Estimates as (kT/h) exp(−barrier/kT), with any zero-point term above, and with no entropy or tunnelling. They are for atoms that already lie as at that end, so the supply of a reactant isn't in them. A barrier under 0.15 eV has none, nor has a path with no top between its ends, or an end that is held or that lies over a dip. The isotope ratio is from the harmonic partition functions of the modes above. An error of 0.1 eV is a factor of 18 at 125 °C, and of 6 at 400 °C.", "forward at 125 °C": {"log10_per_second": {"HSE06": 0.4, "HISS": -0.1, "r²SCAN": 0.3, "r²SCAN+rVV10": 0.4, "RPBE": 0.3}, "spread_in_decades": 0.5, "rate_over_that_with_D_for_every_moving_H": 2.0}, "forward at 400 °C": {"log10_per_second": {"HSE06": 5.7, "HISS": 5.4, "r²SCAN": 5.7, "r²SCAN+rVV10": 5.7, "RPBE": 5.7}, "spread_in_decades": 0.3, "rate_over_that_with_D_for_every_moving_H": 1.7}, "reverse at 125 °C": {"log10_per_second": {"HSE06": -3.4, "HISS": -4.9, "r²SCAN": -4.1, "r²SCAN+rVV10": -4.0, "RPBE": -1.9}, "spread_in_decades": 3.0, "rate_over_that_with_D_for_every_moving_H": 2.0}, "reverse at 400 °C": {"log10_per_second": {"HSE06": 3.5, "HISS": 2.6, "r²SCAN": 3.1, "r²SCAN+rVV10": 3.1, "RPBE": 4.4}, "spread_in_decades": 1.8, "rate_over_that_with_D_for_every_moving_H": 1.6}}, "electrons_in_HSE06": {"gap of amorphous In₃GaZn₂O₈, eV": 2.26, "start": {"iao_charges": {"F271": -0.55, "H272": 0.39, "In22": 1.2, "O65": -0.98}}, "top": {"iao_charges": {"F271": -0.39, "H272": 0.45, "In22": 1.18, "O65": -1.01}}, "end": {"iao_charges": {"F271": -0.54, "H272": 0.38, "In22": 1.2, "O65": -0.86}}}, "ends_in_HSE06": {"start": [{"atom": "F271", "bonds_angstrom": {"Al181": 1.779}}, {"atom": "H272", "bonds_angstrom": {"O231": 0.997}}, {"atom": "In22", "bonds_angstrom": {"O64": 2.154, "O203": 2.183, "O131": 2.203, "O77": 2.206, "O65": 2.218, "O231": 2.248}}, {"atom": "O65", "bonds_angstrom": {"Zn46": 1.957, "In19": 2.094, "In22": 2.218}, "bond_angles_degrees": [100.7, 101.7, 111.1]}], "end": [{"atom": "F271", "bonds_angstrom": {"Al181": 1.797}}, {"atom": "H272", "bonds_angstrom": {"O65": 0.984}}, {"atom": "In22", "bonds_angstrom": {"O231": 2.075, "O64": 2.159, "O203": 2.168, "O131": 2.266, "O77": 2.298, "O65": 2.319}}, {"atom": "O65", "bonds_angstrom": {"H272": 0.984, "Zn46": 2.042, "In19": 2.158, "In22": 2.319}, "bond_angles_degrees": [96.4, 101.4, 101.8, 108.0, 108.5, 136.1]}]}, "near_atoms_in_HSE06_angstrom": {"start": {"H272": [0.17, -0.53, 0.63], "F271": [0.54, -1.02, -0.76], "O231": [-0.08, -0.35, 1.58], "O65": [-0.31, 1.9, 0.06], "In35": [-2.12, 0.27, 1.24], "In22": [1.05, 1.58, 1.79], "Zn46": [0.69, 2.03, -1.61], "O114": [1.45, 0.47, -2.46], "Al181": [0.3, -0.96, -2.52], "O77": [2.62, 1.28, 0.26], "O109": [-2.96, 0.42, -0.65], "In34": [0.15, -2.46, 2.22], "O256": [-2.32, -1.93, 0.78], "O135": [-1.01, -2.27, -2.26], "In28": [3.08, -0.03, -1.32], "O121": [0.18, -3.56, 0.33], "In32": [-2.84, -1.81, -1.25], "O76": [3.21, -1.68, 0.0], "Zn55": [-2.62, 2.07, -1.64], "O208": [-0.89, -0.07, -3.59], "O136": [-1.06, 2.57, -2.74], "In19": [-0.87, 3.89, 0.38], "O126": [-2.78, 2.16, 1.9], "O131": [0.92, 3.77, 1.59], "O203": [2.55, 0.94, 3.24], "O64": [0.02, 2.2, 3.58], "Ga15": [4.11, 1.8, 1.2], "O128": [2.91, 4.05, -0.69]}, "top, those over 0.1 Å from the start": {"H272": [0.0, 0.0, 0.0], "F271": [-0.11, -0.71, -0.65], "O231": [-0.17, -0.22, 1.79], "O65": [-0.23, 1.86, 0.01], "In35": [-2.14, 0.22, 1.33], "O114": [1.44, 0.32, -2.31], "Al181": [0.28, -0.98, -2.63], "In34": [0.11, -2.29, 2.18], "In28": [3.18, -0.03, -1.3], "O121": [0.2, -3.47, 0.29], "O64": [0.09, 2.3, 3.65]}, "end, those over 0.1 Å from the start": {"H272": [-0.35, 1.13, -0.51], "F271": [-0.47, -0.38, -0.9], "O231": [-0.2, -0.22, 1.94], "O65": [-0.04, 1.96, -0.09], "In35": [-2.12, 0.15, 1.33], "In22": [1.04, 1.45, 1.89], "Zn46": [1.54, 2.28, -1.34], "O114": [1.52, 0.41, -2.24], "Al181": [0.24, -0.85, -2.48], "O109": [-2.99, 0.46, -0.56], "In34": [0.14, -2.29, 2.18], "In28": [3.21, -0.14, -1.29], "O121": [0.23, -3.43, 0.27], "In32": [-2.73, -1.74, -1.23], "O136": [-1.16, 2.59, -2.76], "O126": [-2.58, 2.2, 1.84], "O131": [0.85, 3.68, 1.56], "O203": [2.68, 0.93, 3.21], "O64": [0.19, 2.29, 3.69], "Ga15": [4.07, 1.75, 1.3], "O128": [2.78, 3.87, -0.76]}}, "run_times": ["r²SCAN relaxation in our DFT code (270 atoms): 64 s on 16 vCPUs (AMD EPYC).", "r²SCAN single point with a search for lower states in our DFT code, 4 runs (270 to 272 atoms): 129 to 339 s each on 16 vCPUs (AMD EPYC, Intel Xeon).", "sketches of the reaction's routes from a model of springs: 4 s on 2 vCPUs (AMD EPYC).", "searches for saddles and their ends with a learned potential, and not DFT (272 atoms): 25 s on one shared H100.", "search of the reaction's routes with the learned potential PET-MAD (272 atoms): 1,327 s on 16 vCPUs (AMD EPYC).", "r²SCAN single point in our DFT code, 2 runs (272 atoms): 46 to 62 s each on 16 vCPUs (AMD EPYC, Intel Xeon).", "r²SCAN relaxation of a reaction's end in our DFT code, 6 runs (272 atoms): 48 to 257 s each on 16 vCPUs (AMD EPYC, Intel Xeon).", "r²SCAN elastic band in our DFT code, 2 runs (272 atoms): 920 to 2,230 s each on 16 vCPUs (Intel Xeon).", "HSE06 relaxation in our DFT code (270 atoms): 32 s on one H200.", "HSE06 single point with a search for lower states in our DFT code (270 atoms): 598 s on 32 vCPUs (AMD EPYC).", "HSE06 relaxation of a reaction's end in our DFT code, 2 runs (272 atoms): 18 s each on one H200.", "HSE06 elastic band in our DFT code (272 atoms): 109 s on one H200.", "HSE06 single point with a search for lower states in our DFT code, 3 runs (272 atoms): 36 to 40 s each on one H200.", "HISS single point with a search for lower states in our DFT code, 3 runs (272 atoms): 52 to 54 s each on one H200.", "HISS single point with a search for lower states in our DFT code (270 atoms): 909 s on 32 vCPUs (Intel Xeon).", "RPBE single point with a search for lower states in our DFT code, 4 runs (270 to 272 atoms): 93 to 155 s each on 16 vCPUs (AMD EPYC, Intel Xeon).", "r²SCAN+rVV10 single point with a search for lower states in our DFT code, 4 runs (270 to 272 atoms): 132 to 264 s each on 16 vCPUs (AMD EPYC, Intel Xeon).", "r²SCAN displacements of hydrogen in our DFT code, 3 runs (272 atoms): 151 to 240 s each on 16 vCPUs (AMD EPYC, Intel Xeon)."]}